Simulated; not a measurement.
{"formula": "Ag3TaO4", "space_group": "C2/c", "property": "vacancy", "of": {"defect": "Ta vacancy", "charge": 0}, "method": {"name": "r²SCAN supercell, relaxed in a fixed cell", "program": "dft", "known_error": "In 25 pure metals the vacancy's energy was 0.3 eV from the measured one on average and up to 1.1 eV off, and five vacancies other than O's in compounds with a gap were 0.2 to 1.1 eV too low; no alloy or metallic compound was checked, and of magnetic compounds only two oxides, whose O vacancies were 0.3 and 0.9 eV too high."}, "notes": ["It is in a supercell of 64 atoms that repeats every 10.2 Å.", "In the compound the chemical potential of Ta is at most its element's, and wherever it is lower, the vacancy costs less by as much.", "Only the neutral defect was calculated, though in a crystal with a gap a charged one may cost less.", "The values leave out spin–orbit coupling.", "The remaining notes are on the crystal's structure and ground state.", "r²SCAN puts Cu's and Ag's filled d levels too high, so such a compound's gap is typically 0.8 to 1.5 eV too narrow, and can close."], "caution": "Some of these results are doubtful; see the notes after them.", "values": {"formation_energy_with_its_atom_put_in_its_element_eV": 12.44, "the_same_with_no_atom_moved_eV": 15.78, "element_as": "bcc Ta (space group Im-3m)", "change_of_net_moment_muB": 1.0}, "structure": {"cell": {"a": 10.091, "b": 5.103, "c": 10.666, "beta": 115.65}, "sites": [["Ag", "4a", 0, 0, 0], ["Ag", "8f", 0.2304, 0.4526, 0.0875], ["Ta", "4e", 0, 0.5198, 0.25], ["O", "8f", 0.0866, 0.3093, 0.4085], ["O", "8f", 0.1389, 0.2704, 0.7289]], "relaxed_in": "r²SCAN", "starting_structure": "a calculated one from the Open Quantum Materials Database"}, "ground_state": {"method": "r²SCAN", "program": "dft", "energy_above_hull_meV_per_atom": 88, "magnetic_order": "none"}, "notes_on_the_results": {"notes": ["Those differ slightly, which adds to the error of any difference between the runs, and can by itself fail a check.", "Relaxing moves the nearest atoms: 4 O by between 0.37 Å inwards and 0.14 Å outwards. That counts only the distance from the site, and the whole move is up to 0.90 Å. The distances that shorten by 0.4 Å or more, to under 3.6 Å, are 1 O–O from 3.03 to 1.31 Å, 2 Ag–O from 3.30 to 2.11 Å, 2 Ag–Ag from 4.18 to 3.02 Å, 1 Ag–Ag from 6.90 to 3.37 Å, 2 Ag–O from 4.32 to 2.54 Å, 2 Ag–O from 3.90 to 3.00 Å and 12 more, which may include new bonds. Further out, 2 Ag move by 1.9 Å.", "The crystal's gap in r²SCAN is 1.10 eV, and the vacancy leaves 3.0 empty states about 0.3 eV above the valence band.", "Many real oxides, nitrides and halides trap a hole on one or two anions beside a cation's vacancy, and a functional without exact exchange tends to spread it. So such a vacancy's empty levels may lie much deeper in the gap, and nothing here shows that it is a shallow acceptor.", "A learned potential (PET-OMat) gave DFT its first guess. It also pushed the atoms around this vacancy to look for other minima, and the lowest that it reached in that way led DFT to the same energy as another starting structure. Eight further starting structures for DFT had a new bond or two between the vacancy's anions, or one anion moved into the empty site. Those gave no clearly lower form. Also relaxed: the same site from a starting structure with an anion in the empty site, 0.42 eV higher (its largest move is O's 1.58 Å and its shortest new contact is O–O at 1.36 Å); the same site from a starting structure with an anion in the empty site, 0.46 eV higher (its largest move is O's 1.95 Å and its shortest new contact is O–O at 1.36 Å); the same site from a starting structure with bonded anions, 0.58 eV higher (its largest move is Ag's 1.47 Å and its shortest new contact is O–O at 1.32 Å); the same site from a starting structure with bonded anions, 0.60 eV higher; the same site from the undistorted crystal, 0.95 eV higher; the same site from a starting structure with bonded anions, 1.02 eV higher; the same site from a starting structure with bonded anions, 1.17 eV higher; the same site from a starting structure with bonded anions, 1.44 eV higher."]}, "run_times": {"this_property": ["The learned potential PET-OMat, relaxations of a supercell with a vacancy (63 atoms, 1 defect position): 91 s on 16 vCPUs (AMD EPYC).", "r²SCAN relaxation in a fixed cell, 23 runs (6 k-points): from 20 s (63 atoms, 6 steps) to 2.2 min (63 atoms, spin-polarised, 13 steps) on 16 vCPUs, summing to 24 min.", "r²SCAN single point, 27 runs (63 atoms, spin-polarised): from 20 s (6 k-points) to 60 s (16 k-points) on 16 vCPUs, summing to 16 min.", "r²SCAN single point, 2 runs (16 atoms): 8 s (24 k-points) and 10 s (64 k-points) on 4 vCPUs (AMD EPYC).", "r²SCAN single point, 3 runs (63 atoms, 6 k-points, spin-polarised): 2.0 to 3.0 min each on 16 vCPUs (AMD EPYC), summing to 7.5 min.", "Together these used 13 vCPU-hours.", "Its runs, timed or not, include those on the perfect crystal, but not any shared ones behind its element's energy."]}}